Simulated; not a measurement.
{"formula": "Na2EuMgSb2", "space_group": "Pmc2_1", "property": "Mössbauer parameters", "of": {"nucleus": "121Sb"}, "method": {"name": "r²SCAN+rVV10", "program": "dft", "known_error": "In our tests its isomer shifts missed 16 measured ones by 0.5 mm/s on average, and its quadrupole couplings missed 83 measured ones of various elements, three of them Sb's, by 10% in the median."}, "notes": ["The parameters are for atoms at rest. Velocities are for the γ ray of 37.13 keV. The coupling is eQVzz, for the ground level's tabulated quadrupole moment Q of −543 mb (Stone, IAEA, INDC(NDS)-0833, 2021). A site's number counts its element's sites in the structure's order.", "The hyperfine field rests on the calculated magnetic order, leaves out its orbital and dipolar parts, and isn't given as a value. At Sb in Pd₂MnSb it was 15% too large (Phys. Rev. C 13, OSTI 7362589).", "The isomer shift is against InSb, from the density at the nucleus by a straight line that is fitted to the measured shifts of 16 sites. In our tests that line put InSb itself at +0.47 mm/s, and not at zero. How well it ranks similar crystals hasn't been tested.", "Spin–orbit coupling is left out, which can move the gradients at and beside Eu and Sb. In our tests it moved some heavy elements' by next to nothing, and Bi's in Bi₂Se₃ by over half.", "The gradients are those of the magnetic state, whose order, uneven filling of the orbitals or slight distortion can give a site a gradient or an asymmetry that the structure's symmetry forbids.", "Where the asymmetry is near 1, the signs and Vzz's axis say little.", "The remaining notes are on the crystal's structure and ground state.", "r²SCAN can make the volume of a compound of divalent Eu 5% too small.", "r²SCAN puts europium's filled 4f states too high, so the real gap may be much wider than r²SCAN's.", "The ground state's two gaps alone don't show whether spin–orbit coupling has inverted the bands.", "r²SCAN+rVV10 can choose the wrong magnetic order, or give one to a crystal that really has none."], "caution": "The crystal's structure or ground state is in some doubt; see the notes after the results.", "values": {"sites": {"Sb1": {"isomer_shift_mm_per_s": 1.25, "quadrupole_coupling_mm_per_s": 4.31, "Vzz_1e21_V_per_m2": -9.84, "asymmetry": 0.21, "Vzz_axis": "at 86° to its shortest bond (to Mg)", "contact_hyperfine_field_T": null}, "Sb2": {"isomer_shift_mm_per_s": 1.49, "quadrupole_coupling_mm_per_s": 4.55, "Vzz_1e21_V_per_m2": -10.4, "asymmetry": 0.97, "Vzz_axis": "along a", "contact_hyperfine_field_T": null}}, "mean_isomer_shift_mm_per_s": 1.37}, "structure": {"cell": {"a": 4.769, "b": 9.04, "c": 7.904}, "sites": [["Na", "2a", 0, 0.1628, 0], ["Na", "2b", 0.5, 0.0823, 0.3214], ["Eu", "2a", 0, 0.4453, 0.3578], ["Mg", "2b", 0.5, 0.3126, 0.7016], ["Sb", "2a", 0, 0.1634, 0.6074], ["Sb", "2b", 0.5, 0.3779, 0.0727]], "relaxed_in": "r²SCAN+rVV10", "starting_structure": "a guess, made by putting other elements into another crystal's structure, and relaxing or resizing it with learned potentials"}, "ground_state": {"method": "r²SCAN+rVV10", "program": "dft", "energy_above_hull_meV_per_atom": 0, "magnetic_order": "ferromagnetic", "kind_of_order_is_decided_in_this_method": false}, "notes_on_the_results": {"notes": ["At Sb1 the calculation gives a contact hyperfine field of −1.7 T, counted as positive along the crystal's net spin moment.", "At Sb2 the calculation gives a contact hyperfine field of −12.4 T, counted as positive along the crystal's net spin moment.", "By Löwdin's projections, Sb1's valence shell holds 1.69 s and 4.63 p electrons, of which the p orbital along the axis of Vzz holds 1.58 electrons, and the two across it 1.53 each on average; Sb2's valence shell holds 1.58 s and 4.37 p electrons, of which the p orbital along the axis of Vzz holds 1.46 electrons, and the two across it 1.46 each on average. These counts move charge from anions to cations, so they compare only between sites with like neighbours, and to about 0.03 electron. In our tests an imbalance of under 0.2 electron followed the gradient poorly. In a few test crystals an s electron was worth about −19 mm/s of shift, and a p electron +1.", "The remaining notes are on the crystal's structure and ground state.", "The magnetic order is undecided, since the lowest states are too close to rank with confidence."]}, "run_times": {"this_property": ["r²SCAN+rVV10 single point with electric field gradients (12 atoms, 128 k-points, spin-polarised): 1.7 min on 16 vCPUs (Intel Xeon).", "r²SCAN+rVV10 single point (12 atoms, 128 k-points, spin-polarised): 80 s on 16 vCPUs (Intel Xeon).", "Together these used 48 vCPU-minutes."]}}